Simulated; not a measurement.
{"formula": "Li2(OH)I", "space_group": "Pnma", "property": "lattice thermal conductivity", "of": {"temperature_K": 600}, "method": {"name": "the phonons' Boltzmann equation with three-phonon, four-phonon and isotope scattering, and wave-like tunnelling between branches, on forces from r²SCAN", "program": "The DFT code, phono3py 4.13 and FourPhonon 1.3, with our own scripts for the force constants", "known_error": "In our tests near 300 K, some in PBEsol, crystals that were too anharmonic for this method or had imaginary modes came out at 0.3 to 4 times the measured value."}, "notes": ["The crystal is taken as perfectly ordered, and any mixing of its elements on one kind of site, as in a solid solution, would usually lower the conductivity, and greatly if their masses differ widely.", "Wavevectors q are in the reciprocal axes of the conventional cell.", "The values leave out spin–orbit coupling.", "The remaining notes are on the crystal's structure and ground state.", "The gap in r²SCAN is typically 20 to 30% too narrow, by our tests.", "With spin–orbit coupling a gap in r²SCAN is usually too narrow, so it needn't be nearer the real one than the gap without."], "caution": "Some of these results are doubtful; see the notes after them.", "values": {"conductivity_W_per_m_K": null}, "structure": {"cell": {"a": 10.335, "b": 5.556, "c": 6.664}, "sites": [["Li", "8d", 0.1095, 0.0004, 0.061], ["O", "4c", 0.4804, 0.25, 0.4177], ["H", "4c", 0.4499, 0.25, 0.2804], ["I", "4c", 0.3258, 0.25, 0.9154]], "relaxed_in": "r²SCAN", "starting_structure": "a calculated one from the Materials Project"}, "ground_state": {"method": "r²SCAN", "program": "dft", "energy_above_hull_meV_per_atom": 0, "magnetic_order": "none"}, "notes_on_the_results": {"notes": ["The conductivity isn't settled, since in displacements as large as thermal motion's at 600 K the cubic forces are 39.4% of the harmonic ones, and we trust force constants of the lattice at rest only up to 30%. The fitted force constants give no imaginary phonon.", "The calculation gives its phonons a mean width of 29.6% of their frequencies, counting none as over 100%, which is too wide for the method, whose limit is 8%. That width may be the method's error, since the crystal has stiff bonds, with phonons up to 3697 cm⁻¹, and where such bonds swing, as in a molecular ion, this method can overstate four-phonon scattering. Without four-phonon scattering, whose calculated rates are unsure once they are so high, the mean width would be 7.9%. The solution itself came to 1.26 W/(m K), as a mean over directions. That and the figures below may be far off, and count as no values. In our tests, crystals that were too anharmonic mostly came out at 0.4 to 0.9 times their measured conductivities, but CuI at 4 times. The force constants were fitted to the forces in 70 randomly displaced supercells, with Born charges found by perturbation theory with r²SCAN.", "By direction, the solution came to 0.67 W/(m K) along a, 0.99 along b and 2.12 along c.", "The heat capacity is 1.88 MJ/(m³ K). In displacements as large as classical thermal motion's, the cubic forces are 39% of the harmonic ones. The strongest bonds set that figure, which says little of a loosely held atom. Over all the modes, most of which carry little heat, the phonons' widths are on average 29.6% of their frequencies, and would be 7.9% without four-phonon scattering. Four-phonon collisions make 51% of the scattering of those that carry the heat.", "Half of the heat is carried by phonons below 39 cm⁻¹, and nine tenths below 350, in a spectrum that reaches 3697 and whose widest gap runs from 790 to 3686. Half is carried by free paths of over 1.8 nm, in modes that hold 3.0% of the heat capacity. Half is carried by phonons that are faster than 1.7 km/s, and half by those that live longer than 1.6 ps. These medians follow whichever modes still carry the heat, so more scattering can raise them. Those figures are of the mean over directions. In the worst one, half of the heat is carried by modes that hold 0.24% of the heat capacity, and the carriers' velocities have a median component that way of 1.2 km/s, and their lifetimes a median of 5.1 ps. In the best, those are 0.32%, 1.2 km/s and 5.4 ps.", "By frequency, in steps of 50 cm⁻¹ from zero, the shares of the heat are 54, 10, 8, 1, 1, 5, 10 and 5%, with 5% above 400. By branch, counted from the lowest at each wavevector, the first 6 carry 17, 17, 13, 3, 2 and 1%, and the other 54 together 47%.", "These are the 8 modes with the largest shares of the heat on this mesh of 315 wavevectors, each with its number of equivalent wavevectors, its frequency, speed and lifetime, and their joint share: branch 3 at q = (1/5, 0, 0), ×2, 18 cm⁻¹, 2.6 km/s, 16 ps, 3.2%; branch 3 at q = (0, 1/9, 0), ×2, 24 cm⁻¹, 2.8 km/s, 8.9 ps, 2.2%; branch 2 at q = (1/5, 1/9, 0), ×4, 18 cm⁻¹, 1.8 km/s, 12 ps, 2.1%; branch 2 at q = (0, 0, 1/7), ×2, 12 cm⁻¹, 1.7 km/s, 22 ps, 2.1%; branch 3 at q = (0, 0, 1/7), ×2, 23 cm⁻¹, 3.0 km/s, 6.6 ps, 2.1%; branch 2 at q = (1/5, 1/9, 1/7), ×8, 23 cm⁻¹, 1.5 km/s, 8.1 ps, 1.8%; branch 1 at q = (0, 0, 1/7), ×2, 11 cm⁻¹, 1.5 km/s, 23 ps, 1.8%; branch 2 at q = (0, 1/9, 0), ×2, 11 cm⁻¹, 1.7 km/s, 20 ps, 1.8%. The modes nearest Γ also stand for the longer waves that the mesh misses, so their shares, and those of the lowest frequencies, depend on the mesh. The four-phonon rates are sampled at random, so the lifetime and share of a mode that is scattered mostly that way can be far off.", "It would be 50% higher without four-phonon scattering, the same with one isotope of each element, and the same by relaxation times, which treat every collision as resisting the flow. Tunnelling between modes gives 69% of it, or 0.87 W/(m K), which is left out of the shares of the heat above. Our own correction for the longest sound waves, which phono3py's mesh samples poorly, gives 4% of the conductivity. In grains of 100 nm, whose walls scatter every phonon, it is 1.23 W/(m K), or 98% as much. That includes 0.87 W/(m K) of tunnelling, which was calculated again with the walls' scattering added to the modes' widths. Of the heat in those grains, tunnelling aside, half is carried below 51 cm⁻¹ and nine tenths below 354, and the lowest three branches carry 42%. With tunnelling, the conductivity within such a grain is 0.64 W/(m K) along a, 0.96 along b and 2.08 along c. Tunnelling isn't calculated again for the mean values without four-phonon scattering and with one isotope of each element, but is held at 0.87 W/(m K).", "By the fitted force constants, the lowest optical mode at Γ is 30 cm⁻¹, moving the atoms mostly along b, with 97% of its kinetic energy on I; and the lowest mode of the waves that double the cell, at q = (1/2, 0, 0), is 20 cm⁻¹, moving the atoms mostly along b, with 87% of its kinetic energy on I. Under 40 cm⁻¹ the fit can be off by tens of cm⁻¹, and can hide a weak instability. A mode can be low because its atoms are heavy, so these shares needn't show which atom is held most loosely.", "At 600 K its phonons are strongly damped. Heat then also shifts their frequencies, which is left out, and can change the value by a third or more. The widths and the four-phonon share may be too high, and the conductivity too low, since the crystal has stiff bonds, with phonons up to 3697 cm⁻¹, and where such bonds swing, as in a molecular ion, this method can overstate four-phonon scattering. Hydrogen's zero-point motion is large, and its effect on the force constants is left out. In our test, r²SCAN gave LiH 1.5 times its measured conductivity, and NaH 3 times a pressed pellet's.", "A separate calculation of its harmonic spectrum, by frozen waves, found no imaginary mode at its own wavevectors.", "The remaining notes are on the crystal's structure and ground state.", "The competing phase LiI in space group P6_3mc has its ions in tetrahedra, and isn't the usual form, which is rock salt."]}, "run_times": {"this_property": ["Drawing of randomly displaced supercells: 2 s on 4 vCPUs (AMD EPYC).", "r²SCAN single point, 56 runs: from 7 s (80 atoms, 2 k-points) to 21 s (100 atoms, 6 k-points) on 16 vCPUs (AMD EPYC), summing to 10 min.", "r²SCAN single point, 18 runs: from 13 s (60 atoms, 2 k-points) to 21 s (100 atoms, 1 k-point) on 4 vCPUs (AMD EPYC), summing to 5.1 min.", "r²SCAN DFPT permittivity and Born charges with their ground state (20 atoms, 24 k-points, further k-points of its own for the field's response): 18 s on 16 vCPUs (AMD EPYC).", "phono3py and FourPhonon, phonon Boltzmann transport with three-phonon scattering and randomly sampled four-phonon processes, after a fit of force constants to given forces (20 atoms, 315 three-phonon q-points): 5.6 min on 16 vCPUs (AMD EPYC).", "Together these used 4.7 vCPU-hours."]}}